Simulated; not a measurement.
{"formula": "Ca2FeCrO5", "space_group": "Pnma", "property": "refractive index and optical absorption", "method": {"name": "r²SCAN+U by independent particles, moved to HSE06's gap, without excitons, local fields, phonons or spin–orbit coupling", "program": "dft", "known_error": "We have no test on magnets, and in our tests on 54 other crystals with direct gaps over 1.2 eV, it missed the refractive index measured below the gap by 3% on average."}, "notes": ["In a magnet one shift for all transitions is crude, and those within an ion's own shell, which colour many such crystals, are missing.", "The onsets share the error of HSE06's gap. In our tests on 44 magnetic insulators of 3d metals, HSE06 missed the measured gap, mostly an edge of absorption, by 0.7 eV on average, and was usually too wide.", "Coordinates of k are in the reciprocal axes of the conventional cell.", "The remaining notes are on the crystal's structure and ground state.", "In our tests on oxides, the gap in r²SCAN with a U missed measured ones by 0.5 eV on average, and was about as often too wide as too narrow.", "r²SCAN+U can choose the wrong magnetic order, or give one to a crystal that really has none."], "structure": {"cell": {"a": 5.4, "b": 14.52, "c": 5.593}, "sites": [["Ca", "8d", 0.02, 0.106, 0.4758], ["Fe", "4c", 0.0554, 0.25, 0.9329], ["Cr", "4a", 0, 0, 0], ["O", "4c", 0.4053, 0.25, 0.8761], ["O", "8d", 0.0237, 0.6377, 0.9283], ["O", "8d", 0.238, 0.517, 0.2618]], "relaxed_in": "r²SCAN+U (U = 2.5 eV on Fe and 1 eV on Cr)", "starting_structure": "a calculated one from the Materials Project"}, "values": {"refractive_index_at_long_wavelengths": 2.01, "electronic_permittivity": 4.03, "refractive_index_at_589_nm": 2.07, "refractive_index_at_589_nm_by_polarisation": {"along a": 2.03, "along b": 2.13, "along c": 2.03}, "birefringence_at_long_wavelengths": 0.079, "birefringence_at_589_nm": 0.104, "abbe_number": 22, "onset_of_direct_absorption_at_1_per_μm_eV": 3.49, "onset_above_band_gap_eV": 0.5, "onset_of_direct_absorption_at_10_per_μm_eV": 3.8, "direct_absorption_at_589_nm_per_μm": 0, "efficiency_of_an_ideal_solar_cell_0.5_μm_thick_by_direct_absorption_percent": 1.6}, "ground_state": {"method": "r²SCAN+U", "program": "dft", "energy_above_hull_meV_per_atom": 10, "magnetic_order": "antiferromagnetic"}, "notes_on_the_results": {"notes": ["Every transition is moved up by 1.26 eV, which makes the least direct gap 2.99 eV, as in HSE06. That is also its band gap.", "The transition across r²SCAN+U's least direct gap, at the zone-boundary point k = (0.5, 0, 0.5), is forbidden or nearly so: its Kane energy 2|p|²/m is under 0.01 eV. No transition at that point up to 3.0 eV higher has a mean Kane energy of 1 eV.", "Direct absorption that is under 1 per μm, but can still matter in a thick piece, begins at the least direct gap of 2.99 eV.", "Some polarisation reaches 1 per μm at 3.43 eV, and at 3.54 eV all of them do, a spread of 0.11 eV. By axis, it is first reached at 3.54 eV along a, 3.43 eV along b and 3.50 eV along c.", "Up to 10 eV, the mean ε₂, smoothed by 0.1 eV, has peaks of 1.2 at 3.9 eV, 4.2 at 5.8 eV, 4.7 at 7.1 eV and 4.1 at 8.6 eV.", "Sunlight (AM1.5G) offers 1.9 mA/cm² above the band gap of 2.99 eV, of which a film 500 nm thick on a mirror, with no reflection at its front, absorbs 0.7. With only the radiative loss of a perfect absorber with that gap, a film's efficiency would be 1.6%."]}, "run_times": {"this_property": ["HSE06 single point with band energies (36 atoms, 18 k-points, bands at 6 k-points, spin-polarised): 90 s on 16 vCPUs (AMD EPYC).", "r²SCAN+U single point with independent-particle optics (36 atoms, 100 k-points, 50-point k-mesh for the optics, 339 bands, k·p interpolation between the k-points, spin-polarised): 2.7 min on 16 vCPUs (AMD EPYC).", "r²SCAN+U single point with independent-particle optics (36 atoms, 100 k-points, 1 k-point for the optics, 130 empty bands, spin-polarised): 1.8 min on 16 vCPUs (AMD EPYC).", "Together these used 95 vCPU-minutes."]}}